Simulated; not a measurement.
{"formula": "Bi2WO6", "space_group": "Aea2", "property": "relaxed structure and ground state", "method": {"name": "BEEF-vdW", "program": "VASP 6.6.1", "in_general": "The crystal is relaxed with density functional theory in VASP, a plane-wave PAW code, using BEEF-vdW, a nonlocal van der Waals functional that was trained on molecules, solids and surfaces, with spin. DFT starts from a learned potential's guess (PET-MAD or PET-OMat) where that lies near the starting structure, and from the starting structure too where the guess goes far. A few collinear magnetic orders are tried wherever a moment survives, and the relaxation keeps the starting symmetry unless such an order lowers it. All this is at 0 K, for perfectly ordered crystals, without zero-point energy, spin–orbit coupling or a Hubbard U. VASP gives the energies, forces and stresses, and our own optimiser moves the atoms and the cell, with the stress corrected for the finite cutoff.", "caveats": ["Spin–orbit coupling, which is left out, may narrow this gap. In our tests on 266 insulators with bismuth, pooled over methods from PBE and r²SCAN to hybrids and G₀W₀, it took 0.45 eV off the gap in the median, and up to 1.7."]}, "structure": {"cell": {"a": 5.623, "b": 16.823, "c": 5.669}, "sites": [["Bi", "8b", 0.0272, 0.1741, 0], ["W", "4a", 0, 0, 0.4553], ["O", "8b", 0.0905, 0.1035, 0.3708], ["O", "8b", 0.2343, 0.2503, 0.7111], ["O", "8b", 0.2357, 0.4747, 0.1555]], "relaxed_in": "BEEF-vdW", "starting_structure": "a measured one from the Crystallography Open Database", "before_relaxation": {"space_group": "Pca2_1", "cell": {"a": 5.434, "b": 16.432, "c": 5.456}, "sites": [["Bi", "4a", 0.0141, 0.0747, 0], ["Bi", "4a", 0.0261, 0.5803, 0.488], ["W", "4a", 0.0016, 0.7512, 0.015], ["O", "4a", 0.045, 0.1388, 0.595], ["O", "4a", 0.071, 0.6435, 0.078], ["O", "4a", 0.205, 0.7651, 0.771], ["O", "4a", 0.212, 0.265, 0.848], ["O", "4a", 0.238, 0.999, 0.282], ["O", "4a", 0.241, 0.5032, 0.773]]}}, "values": {"volume_Å3_per_atom": 14.9, "density_g_per_cm3": 8.64, "formation_energy_eV_per_atom": -1.727, "band_gap_eV": 2.57, "least_direct_gap_eV": 2.57, "magnetic_order": "none"}, "measured": ["The calculation began from the structure of COD 2108252 (Okudera et al., Acta Crystallographica B, 2018, doi:10.1107/S2052520618006133)."], "notes_on_the_results": {"notes": ["Relaxed Bi₂WO₆: space group Aea2, 18 atoms in the primitive cell, 14.90 Å³ per atom, 8.64 g/cm³", "The crystal began in space group Pca2_1 with 36 atoms in the primitive cell, and ended within 0.03 Å of this higher symmetry.", "Neighbours: Bi has 6 O at 2.21 to 2.65 Å [1 more O at 3.12 Å]. W has 6 O (2 at 1.80, 2 at 1.88 and 2 at 2.30 Å) [WO₆ octahedron, uneven bonds, angles 79 to 102°]. O1 has 1 W at 1.88 Å and 2 Bi at 2.44 and 2.56 Å. O2 has 4 Bi at 2.21 to 2.65 Å. O3 has 2 W at 1.80 and 2.30 Å (154° apart). The shortest Bi–Bi distance is 3.78 Å, Bi–W 3.91 Å and W–W 3.99 Å.", "DFT ends in this structure both from the starting structure and from a learned potential's guess.", "Formation energy: −1.727 eV per atom, from rhombohedral Bi (space group R-3m), bcc W (space group Im-3m) and O₂ molecules.", "Magnetism: no moments survive from a start with parallel spins.", "Band gap (BEEF-vdW): 2.57 eV, direct, at the zone-boundary point k = (0, 1, 0). Spin–orbit coupling, which is left out, may narrow this gap. In our tests on 266 insulators with bismuth, pooled over methods from PBE and r²SCAN to hybrids and G₀W₀, it took 0.45 eV off the gap in the median, and up to 1.7. Here k is in the reciprocal axes of the conventional cell."]}, "run_times": {"this_calculation": ["The learned potential PET-MAD, first guess at the structure, which DFT may not use (36 atoms): 10 s on 4 vCPUs (AMD EPYC).", "VASP, BEEF-vdW single point, 4 runs: from 96 s (18 atoms, 24 k-points, spin-polarised, light settings) to 5.6 min (36 atoms, 12 k-points, spin-polarised, light settings) on 32 vCPUs, summing to 13 min.", "The learned potential PET-OMat, finite-difference Hessian to precondition DFT's relaxation, 7 runs: from 12 s to 18 s (both of those: 36 atoms) on 4 vCPUs, summing to 1.7 min.", "VASP, BEEF-vdW relaxation, 7 runs: from 3.5 min (18 atoms, 24 k-points, 3 steps) to 25 min (36 atoms, 12 k-points, 8 steps) on 32 vCPUs, summing to 2.0 h.", "VASP, BEEF-vdW single point with band energies (18 atoms, 36 k-points, bands at 48 k-points): 2.3 min on 32 vCPUs (AMD EPYC).", "Together these used 73 vCPU-hours."]}}